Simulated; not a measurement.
{"formula": "Cs3Nb2Cl9", "space_group": "P6_3/mmc", "property": "orbital make-up of the electronic states", "method": {"name": "r²SCAN+rVV10, with Löwdin's projections of the states", "program": "our DFT code", "known_error": "In our tests on 61 crystals, our DFT code and VASP agreed within 0.05 eV on a centre and 1 point on a share nine times in ten, but another choice of orbitals often changes a share by 10 to 60% of itself, and typically moves a centre by 0.1 eV, or by 0.3 for an early metal's d and 0.7 for a metal's p."}, "notes": ["Our DFT code projects the states on free atoms' orbitals, made orthogonal by Löwdin's method, and our own script averages over energy, so counts and shares are approximate.", "A shell's centre is the mean energy of the middle 80% of its filled states, over all its element's atoms, and its marks are the means around their 10% and 90% points. Its count includes its share of the bonds, so a formally empty shell has one too.", "Energies are from the valence-band top, and states are counted down to −17 eV. A shell may have gaps between its marks, so its centre is a mean and needn't be a level. Weight in a distant band can pull a mark far out, and the centre too.", "The shares of the highest filled and the lowest empty state are means over any states that are degenerate with them. Those within 0.3 eV can differ, since a flatter band nearby can outweigh that state.", "The rest of the states lies in shells that aren't named, such as most elements' outer s, or in no orbital, as between the atoms. Most metals' empty p shells aren't projected on, so their neighbours' counts and shares take in part of that weight.", "The empty d shell of Cs isn't projected on, so the other atoms' shares take in part of that weight.", "These states are calculated without spin–orbit coupling, which would split Cs 5p.", "The remaining notes are on the crystal's structure and ground state.", "Without a U, the gap in r²SCAN+rVV10 of a compound with moments on an open d shell can be several times too narrow.", "r²SCAN+rVV10 can choose the wrong magnetic order, or give one to a crystal that really has none."], "values": {"filled_shells": {"Cs 5p": {"electrons_per_atom": 6.0, "centre_eV": -8.37, "lower_mark_eV": -8.5, "upper_mark_eV": -7.8}, "Nb 4d": {"electrons_per_atom": 3.8, "centre_eV": null, "lower_mark_eV": null, "upper_mark_eV": -0.1}, "Cl 3p": {"electrons_per_atom": 5.5, "centre_eV": -4.03, "lower_mark_eV": -5.6, "upper_mark_eV": -2.9}}, "shares_within_0.3_eV_of_the_valence_band_top_percent": {"Nb 4d": 69, "Cl 3p": 26, "the rest": 5}, "shares_within_0.3_eV_of_the_conduction_band_bottom_percent": {"Nb 4d": 79, "Cl 3p": 17, "the rest": 4}, "shares_of_the_highest_filled_state_percent": {"Nb 4d": 69, "Cl 3p": 28, "the rest": 3}, "shares_of_the_lowest_empty_state_percent": {"Nb 4d": 82, "Cl 3p": 14, "the rest": 4}}, "structure": {"cell": {"a": 7.352, "c": 17.286}, "sites": [["Cs", "2b", 0, 0, 0.25], ["Cs", "4f", "1/3", "2/3", 0.0753], ["Nb", "4f", "1/3", "2/3", 0.6736], ["Cl", "6h", 0.4959, 0.9918, 0.25], ["Cl", "12k", 0.1747, 0.3494, 0.5943]], "relaxed_in": "r²SCAN+rVV10", "starting_structure": "a calculated one from the Materials Cloud three-dimensional crystals database, as copied in the data set Massive Atomic Diversity"}, "ground_state": {"method": "r²SCAN+rVV10", "program": "our DFT code", "energy_above_hull_meV_per_atom": 0, "magnetic_order": "antiferromagnetic"}, "notes_on_the_results": {"notes": ["Part of Nb 4d lies far down, among the s bands, which pull its lower mark down to −9.8 eV, and can pull its centre too, which comes out at −3.37 eV, so neither is given as a value.", "The highest energy at which Cs 5p holds most of the states is −8.18 eV, and the next band begins 1.90 eV above that."]}, "run_times": {"this_property": ["Our DFT code, r²SCAN+rVV10 single point with density of states (56 atoms, 36 k-points, 160-point k-mesh for the density of states, spin-polarised): 6.6 min on 16 vCPUs (AMD EPYC)."]}}